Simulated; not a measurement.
{"formula": "K2Li2NpSe4", "space_group": "C2/m", "property": "refractive index and optical absorption", "method": {"name": "r²SCAN+rVV10 by independent particles, moved to HSE06's gap, without excitons, local fields, phonons or spin–orbit coupling", "program": "dft", "known_error": "We have no test on magnets, and in our tests on 54 other crystals with direct gaps over 1.2 eV, it missed the refractive index measured below the gap by 3% on average."}, "notes": ["In a magnet one shift for all transitions is crude, and those within an ion's own shell, which colour many such crystals, are missing. With Np, spin–orbit coupling could lower the edge by anything from almost nothing to about 1.2 eV, and no value from this spectrum is corrected for that. If p, d or f levels of Np form a band edge, spin–orbit coupling mixes them, which can brighten a weak or forbidden transition, though not one that parity forbids. r²SCAN+rVV10 misplaces the f levels of Np, so the transitions from or to them are unreliable.", "Spin–orbit coupling, which is left out, splits a partly filled f shell, and may change the gap and this spectrum markedly.", "The onsets share the error of HSE06's gap. We have no test on such magnets, and in our tests on four magnetic dioxides of actinides HSE06 missed the measured gap by 0.3 eV on average.", "The remaining notes are on the crystal's structure and ground state.", "A partly filled 5f shell has several states in r²SCAN, and a calculation can end in one that is up to 0.1 eV per atom above the lowest, with another gap and another ranking of the magnetic orders.", "The ground state's moments on neptunium are the spins alone, without the orbital moments that spin–orbit coupling brings. The real moments on neptunium, and their order, may be quite different, or they may vanish.", "r²SCAN puts the filled 5f levels of neptunium too high and the empty ones too low, so the real gap may be much wider than r²SCAN's.", "With spin–orbit coupling a gap in r²SCAN+rVV10 is usually too narrow, so it needn't be nearer the real one than the gap without.", "r²SCAN+rVV10 can choose the wrong magnetic order, or give one to a crystal that really has none."], "values": {"refractive_index_at_long_wavelengths": 2.22, "electronic_permittivity": 4.92, "refractive_index_at_589_nm": 2.38, "refractive_index_at_589_nm_by_polarisation": {"at 8° from c": 2.27, "at 26° from b": 2.44, "at 29° from a": 2.44}, "birefringence_at_long_wavelengths": 0.117, "birefringence_at_589_nm": 0.172, "abbe_number": null, "onset_of_direct_absorption_at_1_per_μm_eV": 2.47, "onset_above_band_gap_eV": 0.17, "onset_of_direct_absorption_at_10_per_μm_eV": 3.01, "direct_absorption_at_589_nm_per_μm": 0, "efficiency_of_an_ideal_solar_cell_0.5_μm_thick_by_direct_absorption_percent": 12.2}, "structure": {"cell": {"a": 15.249, "b": 4.211, "c": 7.707, "beta": 110.53}, "sites": [["K", "4i", 0.1377, 0, 0.5623], ["Li", "4i", 0.317, 0, 0.0108], ["Np", "2a", 0, 0, 0], ["Se", "4i", 0.1965, 0, 0.1776], ["Se", "4i", 0.4836, 0, 0.2378]], "relaxed_in": "r²SCAN+rVV10", "starting_structure": "a calculated one from the Alexandria database"}, "ground_state": {"method": "r²SCAN+rVV10", "program": "dft", "energy_above_hull_meV_per_atom": 0, "magnetic_order": "antiferromagnetic"}, "notes_on_the_results": {"notes": ["Every transition is moved up by 0.98 eV, which makes the least direct gap 2.33 eV, as in HSE06. The band gap in HSE06 is 2.30 eV, and without phonons nothing is absorbed between the two.", "The transition across r²SCAN+rVV10's least direct gap is forbidden or nearly so: its Kane energy 2|p|²/m is under 0.01 eV. The first transition at that point whose mean Kane energy is 1 eV or more lies 2.25 eV higher.", "The polarisations' onsets lie close together: their spread, from where one reaches 1 per μm to where all do, is 0.05 eV.", "Up to 9 eV, the mean ε₂, smoothed by 0.1 eV, has peaks of 2.2 at 3.2 eV, 4.4 at 4.8 eV and 6.6 at 7.9 eV.", "The mean index rises by 0.2066 from 656 to 486 nm, for an Abbe number of 6.7, which doesn't count, since the crystal absorbs at or near those wavelengths.", "Sunlight (AM1.5G) offers 9.0 mA/cm² above the band gap of 2.30 eV, of which a film 500 nm thick on a mirror, with no reflection at its front, absorbs 6.7. With only the radiative loss of a perfect absorber with that gap, a film's efficiency would be 12.2%."]}, "run_times": {"this_property": ["HSE06 single point with band energies, 2 runs (18 atoms, 3×3×3 k-mesh, bands at 8 k-points, spin-polarised): 13 to 19 min each on 32 vCPUs (Intel Xeon).", "PBEsol+U single point, 2 runs (18 atoms, 8 k-points, spin-polarised): 11 s to 2.6 min each on 4 vCPUs (AMD EPYC).", "PBEsol+U search for the lowest filling of the orbitals (18 atoms, 8 k-points, spin-polarised, light settings): 2.2 min on 4 vCPUs (AMD EPYC).", "r²SCAN+rVV10 single point with independent-particle optics, 2 runs (18 atoms, 100 k-points, spin-polarised): 9.9 min (1 k-point for the optics, 52 empty bands) and 49 min (108 empty bands, k·p interpolation between the k-points) on 16 vCPUs (Intel Xeon).", "Together these used 33 vCPU-hours."]}}